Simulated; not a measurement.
{"series": "A free film of antipolar orthorhombic (Pbca) ZrO2 with (100) faces, 6 layers of cations thick, at its crystal's own lattice, with n × (O replaced by 2 F) on each face of the cell", "what_changes": "the number n", "about": "These values are gathered from the members' own records, and the series may have further members that aren't given here. A pair of members is compared in the methods that have both. The methods disagree on it if two put it in opposite orders, each by more than any stated margin, and it's otherwise too close to tell if one is within that margin. Signs are counted likewise. A percentage is null where the mean size is within the margin. Agreement between methods doesn't show that they're right.", "quantities": [{"quantity": "the mean surface energy of its two faces, against free HF and H2O at 0 K, in J/m²", "methods_and_checks": ["Single points, in VASP unless another code is named, on r²SCAN+rVV10 structures that the learned potential PET-MAD searched, at 0 K with static nuclei. One-shot HSE06 is HSE06's energy and levels on r²SCAN+rVV10's orbitals, without self-consistency. It hasn't been checked against measurements. A search with twice the effort, from another seed, found a lower form, by over 0.02 J/m², in 3 of 34 films with an ending or moved ions that keep their phase. The largest gain was 0.09 J/m², or 8% of their mean surface energy. The records give the forms so found, but a film with no such start may have missed as much."], "members": [{"member": "n = 1", "note": "The bare film that its change counts from is only metastable, 0.33 J/m² over one that has left the phase, in r²SCAN+rVV10.", "r²SCAN+rVV10": 0.525, "r²SCAN": 0.323, "PBEsol": 0.34, "LDA": 0.422, "one-shot HSE06": 0.308, "HSE06": 0.303}, {"member": "n = 2", "note": "It lies on another cut of the crystal than the one that breaks the fewest bonds, on which it ended higher or left its phase. Like films may lie on either cut, and a difference between them can be mainly due to that. The bare film that its change counts from lies on another cut of the crystal, so that change includes rearranging the film from one cut to the other. The bare film that its change counts from is only metastable, 0.33 J/m² over one that has left the phase, in r²SCAN+rVV10.", "r²SCAN+rVV10": -1.278, "r²SCAN": -1.422, "PBEsol": -1.178, "LDA": -1.335, "one-shot HSE06": -1.286, "HSE06": -1.292}], "agreement": {"margin": 0.02, "all methods": {"on_each_member's_sign": {"agree": 2, "disagree": 0}, "on_each_pair's_order": {"agree": 1, "disagree": 0}}, "r²SCAN against r²SCAN+rVV10": {"on_each_member's_sign": {"agree": 2, "disagree": 0}, "on_each_pair's_order": {"agree": 1, "disagree": 0}, "mean_difference": -0.173, "mean_absolute_difference_as_percent_of_the_mean_size": 19.2, "mean_absolute_difference_in_changes_between_members_as_percent_of_their_mean_size": 3.2}, "PBEsol against r²SCAN+rVV10": {"on_each_member's_sign": {"agree": 2, "disagree": 0}, "on_each_pair's_order": {"agree": 1, "disagree": 0}, "mean_difference": -0.0425, "mean_absolute_difference_as_percent_of_the_mean_size": 15.8, "mean_absolute_difference_in_changes_between_members_as_percent_of_their_mean_size": 15.8}, "LDA against r²SCAN+rVV10": {"on_each_member's_sign": {"agree": 2, "disagree": 0}, "on_each_pair's_order": {"agree": 1, "disagree": 0}, "mean_difference": -0.08, "mean_absolute_difference_as_percent_of_the_mean_size": 8.9, "mean_absolute_difference_in_changes_between_members_as_percent_of_their_mean_size": 2.6}, "one-shot HSE06 against r²SCAN+rVV10": {"on_each_member's_sign": {"agree": 2, "disagree": 0}, "on_each_pair's_order": {"agree": 1, "disagree": 0}, "mean_difference": -0.113, "mean_absolute_difference_as_percent_of_the_mean_size": 12.5, "mean_absolute_difference_in_changes_between_members_as_percent_of_their_mean_size": 11.6}, "HSE06 against r²SCAN+rVV10": {"on_each_member's_sign": {"agree": 2, "disagree": 0}, "on_each_pair's_order": {"agree": 1, "disagree": 0}, "mean_difference": -0.118, "mean_absolute_difference_as_percent_of_the_mean_size": 13.1, "mean_absolute_difference_in_changes_between_members_as_percent_of_their_mean_size": 11.5}}}, {"quantity": "the film's energy over the compound's usual crystal, against free HF and H2O at 0 K, in meV per cation", "methods_and_checks": ["Single points, in VASP unless another code is named, on r²SCAN+rVV10 structures that the learned potential PET-MAD searched, at 0 K with static nuclei. One-shot HSE06 is HSE06's energy and levels on r²SCAN+rVV10's orbitals, without self-consistency. It hasn't been checked against measurements. A search with twice the effort, from another seed, found a lower form, by over 0.02 J/m², in 3 of 34 films with an ending or moved ions that keep their phase. The largest gain was 0.09 J/m², or 8% of their mean surface energy. The records give the forms so found, but a film with no such start may have missed as much."], "members": [{"member": "n = 1", "note": "The bare film that its change counts from is only metastable, 0.33 J/m² over one that has left the phase, in r²SCAN+rVV10.", "r²SCAN+rVV10": 167.2, "r²SCAN": 129.7, "PBEsol": 135.8, "LDA": 143.8, "one-shot HSE06": 140.1, "HSE06": 139.4}, {"member": "n = 2", "note": "It lies on another cut of the crystal than the one that breaks the fewest bonds, on which it ended higher or left its phase. Like films may lie on either cut, and a difference between them can be mainly due to that. The bare film that its change counts from lies on another cut of the crystal, so that change includes rearranging the film from one cut to the other. The bare film that its change counts from is only metastable, 0.33 J/m² over one that has left the phase, in r²SCAN+rVV10.", "r²SCAN+rVV10": -334.8, "r²SCAN": -356.2, "PBEsol": -286.9, "LDA": -345.3, "one-shot HSE06": -303.6, "HSE06": -304.5}], "agreement": {"margin": 3.0, "all methods": {"on_each_member's_sign": {"agree": 2, "disagree": 0}, "on_each_pair's_order": {"agree": 1, "disagree": 0}}, "r²SCAN against r²SCAN+rVV10": {"on_each_member's_sign": {"agree": 2, "disagree": 0}, "on_each_pair's_order": {"agree": 1, "disagree": 0}, "mean_difference": -29.4, "mean_absolute_difference_as_percent_of_the_mean_size": 11.7, "mean_absolute_difference_in_changes_between_members_as_percent_of_their_mean_size": 3.2}, "PBEsol against r²SCAN+rVV10": {"on_each_member's_sign": {"agree": 2, "disagree": 0}, "on_each_pair's_order": {"agree": 1, "disagree": 0}, "mean_difference": 8.25, "mean_absolute_difference_as_percent_of_the_mean_size": 15.8, "mean_absolute_difference_in_changes_between_members_as_percent_of_their_mean_size": 15.8}, "LDA against r²SCAN+rVV10": {"on_each_member's_sign": {"agree": 2, "disagree": 0}, "on_each_pair's_order": {"agree": 1, "disagree": 0}, "mean_difference": -16.9, "mean_absolute_difference_as_percent_of_the_mean_size": 6.8, "mean_absolute_difference_in_changes_between_members_as_percent_of_their_mean_size": 2.6}, "one-shot HSE06 against r²SCAN+rVV10": {"on_each_member's_sign": {"agree": 2, "disagree": 0}, "on_each_pair's_order": {"agree": 1, "disagree": 0}, "mean_difference": 2.05, "mean_absolute_difference_as_percent_of_the_mean_size": 11.6, "mean_absolute_difference_in_changes_between_members_as_percent_of_their_mean_size": 11.6}, "HSE06 against r²SCAN+rVV10": {"on_each_member's_sign": {"agree": 2, "disagree": 0}, "on_each_pair's_order": {"agree": 1, "disagree": 0}, "mean_difference": 1.25, "mean_absolute_difference_as_percent_of_the_mean_size": 11.6, "mean_absolute_difference_in_changes_between_members_as_percent_of_their_mean_size": 11.6}}}, {"quantity": "the film's gap, in eV", "methods_and_checks": ["Single points, in VASP unless another code is named, on r²SCAN+rVV10 structures that the learned potential PET-MAD searched, at 0 K with static nuclei. One-shot HSE06 is HSE06's energy and levels on r²SCAN+rVV10's orbitals, without self-consistency. The crystals' ionisation energies in HSE06, one-shot or self-consistent, against 9 from photoemission on oxides and GaN: 7% off on average (our mark is 10%), and 3 are too large in size; the changes between them are 71% off (mark 50%), and 24 of 27 go the right way. This missed our marks. A search with twice the effort, from another seed, found a lower form, by over 0.02 J/m², in 3 of 34 films with an ending or moved ions that keep their phase. The largest gain was 0.09 J/m², or 8% of their mean surface energy. The records give the forms so found, but a film with no such start may have missed as much. One-shot gaps are wider than self-consistent ones by 10% in TiO2, 32% in CeO2, and within 5% of them in our other compounds that had both."], "members": [{"member": "n = 1", "note": "The bare film that its change counts from is only metastable, 0.33 J/m² over one that has left the phase, in r²SCAN+rVV10.", "r²SCAN+rVV10": 4.4, "one-shot HSE06": 5.63, "HSE06": 5.52}, {"member": "n = 2", "note": "It lies on another cut of the crystal than the one that breaks the fewest bonds, on which it ended higher or left its phase. Like films may lie on either cut, and a difference between them can be mainly due to that. The bare film that its change counts from lies on another cut of the crystal, so that change includes rearranging the film from one cut to the other. The bare film that its change counts from is only metastable, 0.33 J/m² over one that has left the phase, in r²SCAN+rVV10.", "r²SCAN+rVV10": 4.4, "one-shot HSE06": 5.64, "HSE06": 5.55}], "agreement": {"margin": 0.05, "all methods": {"on_each_member's_sign": {"agree": 2, "disagree": 0}, "on_each_pair's_order": {"agree": 0, "disagree": 0, "too_close_to_tell": 1}}, "one-shot HSE06 against r²SCAN+rVV10": {"on_each_member's_sign": {"agree": 2, "disagree": 0}, "on_each_pair's_order": {"agree": 0, "disagree": 0, "too_close_to_tell": 1}, "mean_difference": 1.23, "mean_absolute_difference_as_percent_of_the_mean_size": 28.1, "mean_absolute_difference_in_changes_between_members_as_percent_of_their_mean_size": null}, "HSE06 against r²SCAN+rVV10": {"on_each_member's_sign": {"agree": 2, "disagree": 0}, "on_each_pair's_order": {"agree": 0, "disagree": 0, "too_close_to_tell": 1}, "mean_difference": 1.13, "mean_absolute_difference_as_percent_of_the_mean_size": 25.8, "mean_absolute_difference_in_changes_between_members_as_percent_of_their_mean_size": null}}}, {"quantity": "the crystal's ionisation energy through the film's faces, as their mean, in eV", "methods_and_checks": ["Single points, in VASP unless another code is named, on r²SCAN+rVV10 structures that the learned potential PET-MAD searched, at 0 K with static nuclei. One-shot HSE06 is HSE06's energy and levels on r²SCAN+rVV10's orbitals, without self-consistency. The crystals' ionisation energies in HSE06, one-shot or self-consistent, against 9 from photoemission on oxides and GaN: 7% off on average (our mark is 10%), and 3 are too large in size; the changes between them are 71% off (mark 50%), and 24 of 27 go the right way. This missed our marks. A search with twice the effort, from another seed, found a lower form, by over 0.02 J/m², in 3 of 34 films with an ending or moved ions that keep their phase. The largest gain was 0.09 J/m², or 8% of their mean surface energy. The records give the forms so found, but a film with no such start may have missed as much. One-shot gaps are wider than self-consistent ones by 10% in TiO2, 32% in CeO2, and within 5% of them in our other compounds that had both."], "members": [{"member": "n = 1", "note": "The bare film that its change counts from is only metastable, 0.33 J/m² over one that has left the phase, in r²SCAN+rVV10.", "r²SCAN+rVV10": 9.0, "one-shot HSE06": 9.75, "HSE06": 9.85}, {"member": "n = 2", "note": "It lies on another cut of the crystal than the one that breaks the fewest bonds, on which it ended higher or left its phase. Like films may lie on either cut, and a difference between them can be mainly due to that. The bare film that its change counts from lies on another cut of the crystal, so that change includes rearranging the film from one cut to the other. The bare film that its change counts from is only metastable, 0.33 J/m² over one that has left the phase, in r²SCAN+rVV10.", "r²SCAN+rVV10": 8.27, "one-shot HSE06": 9.02, "HSE06": 9.07}], "agreement": {"margin": 0.05, "all methods": {"on_each_member's_sign": {"agree": 2, "disagree": 0}, "on_each_pair's_order": {"agree": 1, "disagree": 0}}, "one-shot HSE06 against r²SCAN+rVV10": {"on_each_member's_sign": {"agree": 2, "disagree": 0}, "on_each_pair's_order": {"agree": 1, "disagree": 0}, "mean_difference": 0.75, "mean_absolute_difference_as_percent_of_the_mean_size": 8.7, "mean_absolute_difference_in_changes_between_members_as_percent_of_their_mean_size": 0.0}, "HSE06 against r²SCAN+rVV10": {"on_each_member's_sign": {"agree": 2, "disagree": 0}, "on_each_pair's_order": {"agree": 1, "disagree": 0}, "mean_difference": 0.825, "mean_absolute_difference_as_percent_of_the_mean_size": 9.6, "mean_absolute_difference_in_changes_between_members_as_percent_of_their_mean_size": 6.8}}}, {"quantity": "the energy of the change from the bare film, against free HF and H2O at 0 K, in eV for each (O replaced by 2 F)", "methods_and_checks": ["Single points, in VASP unless another code is named, on r²SCAN+rVV10 structures that the learned potential PET-MAD searched, at 0 K with static nuclei. One-shot HSE06 is HSE06's energy and levels on r²SCAN+rVV10's orbitals, without self-consistency. It hasn't been checked against measurements. A search with twice the effort, from another seed, found a lower form, by over 0.02 J/m², in 3 of 34 films with an ending or moved ions that keep their phase. The largest gain was 0.09 J/m², or 8% of their mean surface energy. The records give the forms so found, but a film with no such start may have missed as much."], "members": [{"member": "n = 1", "note": "The bare film that its change counts from is only metastable, 0.33 J/m² over one that has left the phase, in r²SCAN+rVV10.", "r²SCAN+rVV10": -2.661, "r²SCAN": -2.597, "PBEsol": -2.314, "LDA": -2.552, "one-shot HSE06": -2.418, "HSE06": -2.42}, {"member": "n = 2", "note": "It lies on another cut of the crystal than the one that breaks the fewest bonds, on which it ended higher or left its phase. Like films may lie on either cut, and a difference between them can be mainly due to that. The bare film that its change counts from lies on another cut of the crystal, so that change includes rearranging the film from one cut to the other. The bare film that its change counts from is only metastable, 0.33 J/m² over one that has left the phase, in r²SCAN+rVV10.", "r²SCAN+rVV10": -2.836, "r²SCAN": -2.756, "PBEsol": -2.425, "LDA": -2.743, "one-shot HSE06": -2.54, "HSE06": -2.542}], "agreement": {"margin": 0.03, "all methods": {"on_each_member's_sign": {"agree": 2, "disagree": 0}, "on_each_pair's_order": {"agree": 1, "disagree": 0}}, "r²SCAN against r²SCAN+rVV10": {"on_each_member's_sign": {"agree": 2, "disagree": 0}, "on_each_pair's_order": {"agree": 1, "disagree": 0}, "mean_difference": 0.072, "mean_absolute_difference_as_percent_of_the_mean_size": 2.6, "mean_absolute_difference_in_changes_between_members_as_percent_of_their_mean_size": 9.1}, "PBEsol against r²SCAN+rVV10": {"on_each_member's_sign": {"agree": 2, "disagree": 0}, "on_each_pair's_order": {"agree": 1, "disagree": 0}, "mean_difference": 0.379, "mean_absolute_difference_as_percent_of_the_mean_size": 13.8, "mean_absolute_difference_in_changes_between_members_as_percent_of_their_mean_size": 36.6}, "LDA against r²SCAN+rVV10": {"on_each_member's_sign": {"agree": 2, "disagree": 0}, "on_each_pair's_order": {"agree": 1, "disagree": 0}, "mean_difference": 0.101, "mean_absolute_difference_as_percent_of_the_mean_size": 3.7, "mean_absolute_difference_in_changes_between_members_as_percent_of_their_mean_size": 9.1}, "one-shot HSE06 against r²SCAN+rVV10": {"on_each_member's_sign": {"agree": 2, "disagree": 0}, "on_each_pair's_order": {"agree": 1, "disagree": 0}, "mean_difference": 0.269, "mean_absolute_difference_as_percent_of_the_mean_size": 9.8, "mean_absolute_difference_in_changes_between_members_as_percent_of_their_mean_size": 30.3}, "HSE06 against r²SCAN+rVV10": {"on_each_member's_sign": {"agree": 2, "disagree": 0}, "on_each_pair's_order": {"agree": 1, "disagree": 0}, "mean_difference": 0.268, "mean_absolute_difference_as_percent_of_the_mean_size": 9.7, "mean_absolute_difference_in_changes_between_members_as_percent_of_their_mean_size": 30.3}}}, {"quantity": "the mean surface stress, in N/m", "methods_and_checks": ["Single points, in VASP unless another code is named, on r²SCAN+rVV10 structures that the learned potential PET-MAD searched, at 0 K with static nuclei. One-shot HSE06 is HSE06's energy and levels on r²SCAN+rVV10's orbitals, without self-consistency. It hasn't been checked against measurements. A search with twice the effort, from another seed, found a lower form, by over 0.02 J/m², in 3 of 34 films with an ending or moved ions that keep their phase. The largest gain was 0.09 J/m², or 8% of their mean surface energy. The records give the forms so found, but a film with no such start may have missed as much."], "members": [{"member": "n = 1", "note": "The bare film that its change counts from is only metastable, 0.33 J/m² over one that has left the phase, in r²SCAN+rVV10.", "r²SCAN+rVV10": -0.4}, {"member": "n = 2", "note": "It lies on another cut of the crystal than the one that breaks the fewest bonds, on which it ended higher or left its phase. Like films may lie on either cut, and a difference between them can be mainly due to that. The bare film that its change counts from lies on another cut of the crystal, so that change includes rearranging the film from one cut to the other. The bare film that its change counts from is only metastable, 0.33 J/m² over one that has left the phase, in r²SCAN+rVV10.", "r²SCAN+rVV10": 0.41}]}]}